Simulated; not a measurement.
{"formula": "Cd4MnTe5", "space_group": "I-4", "property": "electric field gradients and quadrupole couplings", "method": {"name": "r²SCAN+rVV10", "program": "dft", "known_error": "In our tests on 74 crystals, none a known magnet or with a U, 83 quadrupole couplings lay typically 10% from the measured ones, but small ones can be far off, and in four salts with nearly degenerate d orbitals Fe's Mössbauer splittings were mostly 1.6 to 3 times too large."}, "notes": ["The gradients are for atoms at rest. Vzz is the tensor's principal value of largest size. A coupling is the size of eQVzz/h, for the isotope's tabulated quadrupole moment Q (Stone, IAEA, INDC(NDS)-0833, 2021). A site's number counts its element's sites in the structure's order.", "Spin–orbit coupling is left out, which can move the gradients at and beside Te. In our tests it moved some heavy elements' by next to nothing, and Bi's in Bi₂Se₃ by over half.", "The gradients are those of the magnetic state, whose order, uneven filling of the orbitals or slight distortion can give a site a gradient or an asymmetry that the structure's symmetry forbids. Where it makes a site's atoms differ, the largest is given. An NQR line leaves out the hyperfine field of that order, which would split it.", "The remaining notes are on the crystal's structure and ground state.", "Without a U, the gap in r²SCAN+rVV10 of a compound with moments on an open d shell can be several times too narrow.", "With spin–orbit coupling a gap in r²SCAN+rVV10 is usually too narrow, so it needn't be nearer the real one than the gap without.", "r²SCAN+rVV10 can choose the wrong magnetic order, or give one to a crystal that really has none."], "caution": "Some of these results are doubtful; see the notes after them.", "structure": {"cell": {"a": 10.23, "c": 6.471}, "sites": [["Cd", "8g", 0.1003, 0.2981, 0.5006], ["Mn", "2a", 0, 0, 0], ["Te", "2c", 0, 0.5, 0.25], ["Te", "8g", 0.0969, 0.8051, 0.7582]], "relaxed_in": "r²SCAN+rVV10", "starting_structure": "a calculated one from the Materials Project"}, "values": {"sites": {"Cd": {"Vzz_1e21_V_per_m2": -0.44, "asymmetry": 0.98}, "Mn": {"Vzz_1e21_V_per_m2": 0.086, "asymmetry": 0.0, "Vzz_axis": "along c", "isotope": "55Mn", "quadrupole_coupling_size_MHz": 0.689, "highest_NQR_line_MHz": 0.207}, "Te1": {"Vzz_1e21_V_per_m2": 0.163, "asymmetry": 0.0}, "Te2": {"Vzz_1e21_V_per_m2": -7.43, "asymmetry": 0.14}}}, "ground_state": {"method": "r²SCAN+rVV10", "program": "dft", "energy_above_hull_meV_per_atom": 7, "magnetic_order": "antiferromagnetic"}, "notes_on_the_results": {"notes": ["By Löwdin's projections, Mn's d orbitals hold 5.36 electrons, and dxy + dx²−y² − (dxz + dyz)/2 − dz² is 0.00, with z along the axis of Vzz. These counts move charge from anions to cations, so they compare only between sites with like neighbours, and to about 0.03 electron. A positive imbalance makes Vzz more positive, but uneven p orbitals, which aren't counted, often outweigh it.", "Where the asymmetry is near 1, Vzz's sign and axis say little.", "The remaining notes are on the crystal's structure and ground state.", "The ground state's band edges weren't searched for again with spin–orbit coupling, so its gap with that may be too wide."]}, "run_times": {"this_property": ["r²SCAN+rVV10 single point with electric field gradients (20 atoms, 54 k-points, spin-polarised): 39 s on 16 vCPUs (Intel Xeon).", "r²SCAN+rVV10 single point (20 atoms, 54 k-points, spin-polarised): 37 s on 16 vCPUs (AMD EPYC).", "Together these used 20 vCPU-minutes."]}}